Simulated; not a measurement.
{"formula": "BaB6", "space_group": "Pm-3m", "property": "relaxed structure and ground state", "method": {"name": "RPBE", "program": "dft", "in_general": "The crystal is relaxed with density functional theory in a plane-wave PAW code, using RPBE, a GGA functional, with spin. DFT starts from a learned potential's guess (PET-MAD or PET-OMat) where that lies near the starting structure, and from the starting structure too where the guess goes far. A few collinear magnetic orders are tried wherever a moment survives, and the relaxation keeps the starting symmetry unless such an order lowers it. All this is at 0 K, for perfectly ordered crystals, without zero-point energy, spin–orbit coupling, a Hubbard U or long-range dispersion forces."}, "structure": {"cell": {"a": 4.299}, "sites": [["Ba", "1a", 0, 0, 0], ["B", "6f", 0.2054, 0.5, 0.5]], "relaxed_in": "RPBE", "starting_structure": "a measured one from the Crystallography Open Database", "before_relaxation": {"space_group": "Pm-3m", "cell": {"a": 4.268}, "sites": [["Ba", "1a", 0, 0, 0], ["B", "6f", 0.207, 0.5, 0.5]]}}, "values": {"volume_Å3_per_atom": 11.35, "density_g_per_cm3": 4.22, "formation_energy_eV_per_atom": -0.42, "band_gap_eV": 0.0, "magnetic_order": "none"}, "measured": ["Measured at an unlisted temperature: a = 4.268 Å (Comptes Rendus Hebdomadaires des Seances de l'Academie des Sciences 234, 2621, 1952; COD 1009052). The relaxed volume is 2.2% larger. In the measured cell, the relaxed fractional coordinates put every atom within 0.01 Å of its measured place."], "notes_on_the_results": {"notes": ["Relaxed BaB₆: space group Pm-3m, 7 atoms in the primitive cell, 11.35 Å³ per atom, 4.22 g/cm³", "Neighbours: Ba has 24 B at 3.17 Å. B has 5 B (1 at 1.77 and 4 at 1.79 Å) and 4 Ba at 3.17 Å.", "Formation energy: −0.420 eV per atom, from bcc Ba (space group Im-3m) and α-rhombohedral B (space group R-3m).", "Magnetism: no moments survive from a start with parallel spins.", "Band gap (RPBE): none, or under 0.05 eV, as the valence and conduction bands touch or nearly do. They are at most 0.01 eV apart, and the search goes no further. The density of states at the Fermi level, averaged over about 0.1 eV, is under 0.02 per eV per atom."]}, "run_times": {"this_calculation": ["RPBE single point, 4 runs (7 atoms): from 2 s (128 k-points, light settings) to 4 s (108 k-points, spin-polarised) on 4 vCPUs (Intel Xeon), summing to 12 s.", "RPBE relaxation, 2 runs (7 atoms): 8 s (500 k-points, 4 steps) and 14 s (256 k-points, 6 steps) on 4 vCPUs (Intel Xeon).", "RPBE single point with band energies, 4 runs (7 atoms, 7×7×7 k-mesh): from 2 s (bands at 10 k-points) to 6 s (bands at 339 k-points) on 4 vCPUs (Intel Xeon), summing to 14 s.", "Together these used 3.2 vCPU-minutes."]}}